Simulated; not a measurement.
{"formula": "B6P", "space_group": "R-3m", "property": "point defect", "of": {"defect": "P vacancy"}, "method": {"name": "HSE06 supercell at one k-point, with the atoms held where r²SCAN left them after a search in PBEsol, and corrected for its size", "program": "VASP 6.6.1, with our DFT code for the band gap and the permittivities, our DFT code for the step to the valence-band top, and pydefect 0.10.1 for the correction", "known_error": "This sort of defect wasn't checked systematically, but donors' levels deeper than 0.1 eV were 0.3 eV from measured ones on average, and anion vacancies' 0.5 eV. Any check of this hybrid's levels against measurement, here or in the notes, used r²SCAN's step from the supercell's highest filled level to the valence-band top. None was repeated with the hybrid's own step, which is used here. That step is calculated in our DFT code, and is taken to be the same in VASP."}, "notes": ["Charges from +3 to −3 were calculated, in a supercell of 112 atoms whose images lie 10.5 Å apart. There, at one mean-value k-point, away from Γ, VASP relaxed 23 defect structures with PBEsol, and then, with r²SCAN, the best at each charge that the defect held. A relaxation stops, often at its first step in the second functional, once it is predicted to gain under 4 meV more in the first or 8 meV in the second, and that gain is counted. One that runs out of steps may have up to 50 meV left. The size correction (after Kumagai and Oba) uses a static permittivity of 7.5 to 7.7 by axis.", "The remaining notes are on the crystal's structure and ground state.", "The gap in r²SCAN is typically 20 to 30% too narrow, by our tests."], "caution": "Some of these results are doubtful; see the notes after them.", "structure": {"cell": {"a": 5.98, "c": 11.829}, "sites": [["B", "18h", 0.1046, 0.8954, 0.3826], ["B", "18h", 0.1555, 0.8445, 0.5284], ["P", "6c", 0, 0, 0.0949]], "relaxed_in": "r²SCAN", "starting_structure": "a calculated one from the Materials Project"}, "values": {"host_band_gap_eV": 3.22, "stable_charges": [1, 0, -1, -2], "transition_levels": [{"charges": "+1/0", "above_valence_band_eV": 1.12, "below_conduction_band_eV": 2.1}, {"charges": "0/-1", "above_valence_band_eV": 1.28, "below_conduction_band_eV": 1.93}, {"charges": "-1/-2", "above_valence_band_eV": 2.58, "below_conduction_band_eV": 0.63}]}, "ground_state": {"method": "r²SCAN", "program": "our DFT code", "energy_above_hull_meV_per_atom": 0, "magnetic_order": "none"}, "notes_on_the_results": {"notes": ["VASP then ran HSE06 on six of the defect's structures and on the perfect cell, with the atoms held. Those are the states that were stable in r²SCAN or might become so, and the hybrid hasn't tested any other charge. The valence-band top is the perfect cell's highest level, moved by HSE06's own step from its k-point to the true top, and the gap of 3.2 eV is HSE06's by our DFT code. The step from the perfect cell's highest filled level to the valence-band top is 0.47 eV, by two HSE06 runs in our DFT code on r²SCAN's structures: the perfect supercell at its one k-point, and the crystal's own cell on a k-mesh. Having only one k-point shifts that level, usually downwards through the exact exchange, and counting the step from it cancels that error.", "As the Fermi level rises through the gap, the defect's charge goes from +1 to 0, then −1, then −2. (+1/0) lies 1.12 eV above the valence-band top and 2.10 eV below the conduction-band bottom. (0/−1) lies 1.28 eV above the valence-band top and 1.93 eV below the conduction-band bottom. (−1/−2) lies 2.58 eV above the valence-band top and 0.63 eV below the conduction-band bottom.", "Counting from the valence-band top, the study from r²SCAN's energies, in the same gap, has (+1/0) at 1.19 eV; (0/−1) at 1.36 eV; (−1/−2) at 2.59 eV.", "At a charge of +1, its 3 nearest B (at first 1.91 Å away) move about 0.1 Å outwards, and its nearest P (at first 2.24 Å away) moves about 0.05 Å inwards. At a charge of 0, with one unpaired electron and 58% of the atoms' spin on one P, its 3 nearest B (at first 1.91 Å away) move by under 0.05 Å on average, and its nearest P (at first 2.24 Å away) moves about 0.1 Å outwards. At a charge of −1, one B atom nearby moves 2.3 Å, into the empty site, and then has 2 B at 1.70 Å and 1 P at 2.01 Å. At a charge of −2, with one unpaired electron and 59% of the atoms' spin on three B, one B atom nearby moves 2.3 Å, into the empty site, and then has 2 B at 1.71 Å and 1 P at 2.01 Å.", "At a charge of −1 and −2 it has in effect become B on P's site beside a vacancy of B. No barrier to that change was calculated, so a plain vacancy may persist, with other levels. Only the nearest neighbours are listed, so longer bonds may be left out.", "The charge 0 is stable by only 0.08 eV, which is within this method's error, so it may not be stable at all. HSE06 often makes so wide a gap too narrow, by a few tenths of an eV or, in the widest, by over 2 eV, so levels may lie further from one edge or both than is given, and one just inside the true gap may be missed."]}, "run_times": {"this_property": ["Our DFT code, r²SCAN single point (14 atoms, 80 k-points): 5 s on 4 vCPUs (Intel Xeon 6975P-C).", "Our DFT code, HSE06 single point with band energies (14 atoms, 80 k-points, bands at 4 k-points): 27 s on 16 vCPUs (AMD EPYC).", "Our DFT code, r²SCAN single point with band energies (14 atoms, 175 k-points, bands at 4 k-points): 13 s on 4 vCPUs (AMD EPYC 7571).", "Our DFT code, r²SCAN DFPT Γ-point phonons, permittivity and Born charges with their ground state (14 atoms, 5×5×5 k-mesh, further k-points of its own for the field's response): 17 s on 16 vCPUs (AMD EPYC).", "pydefect, finite-size charge corrections, 30 runs: 2 to 4 s each on 4 vCPUs, summing to 76 s.", "Our DFT code, HSE06 single point of the perfect supercell for the step to the valence-band top (112 atoms, 1 k-point): 18 s on 16 vCPUs (Intel Xeon).", "Our DFT code, HSE06 single point with band edges for the step to the valence-band top (14 atoms, 216 k-points): 16 s on 16 vCPUs (Intel Xeon).", "Its runs, timed or not, include those on the perfect crystal, and the semilocal search for the defect's structures."]}}